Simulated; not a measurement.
{"formula": "GdAlO3", "space_group": "Pnma", "property": "Raman spectrum", "method": {"name": "harmonic modes at Γ, from force constants by displacements in r²SCAN, and Raman tensors by perturbation theory in PBEsol, with Placzek's formula for a powder's areas at 532 nm and 300 K, off resonance", "program": "The DFT code, with our own scripts for the modes, their symmetries and their areas", "known_error": "In our tests on 11 magnets with a gap, ten of them with a U, half of 62 measured Raman lines were met within 1.2%, and nine in ten within 3.8%."}, "notes": ["Strongest means of largest area. Widths aren't calculated, and a narrow line may stand taller.", "At third order the DFT code takes a magnet only in a GGA without a U, whose gap is usually far too narrow, and the response may then be several times too large. So the lines' areas, the permittivity and any longitudinal frequency are unsettled, and nothing that rests on them counts as a value.", "Scattering by magnons is left out.", "The remaining notes are on the crystal's structure and ground state.", "The gap in r²SCAN is typically 20 to 30% too narrow, by our tests.", "r²SCAN can choose the wrong magnetic order, or give one to a crystal that really has none."], "caution": "Some of these results are doubtful; see the notes after them.", "structure": {"cell": {"a": 5.307, "b": 7.444, "c": 5.247}, "sites": [["Gd", "4c", 0.0396, 0.25, 0.4911], ["Al", "4a", 0, 0, 0], ["O", "4c", 0.4849, 0.25, 0.5742], ["O", "8d", 0.2147, 0.5395, 0.7152]], "relaxed_in": "r²SCAN", "starting_structure": "a measured one from the Crystallography Open Database"}, "values": {"lines_allowed_by_symmetry": 24, "strongest_line_cm-1": null, "strongest_line_percent_of_area": null, "strongest_line_efficiency_1e-9_per_cm_per_sr": null, "total_efficiency_1e-9_per_cm_per_sr": null, "lines": [{"frequency_cm-1": 96, "symmetry": "Ag", "area_percent_of_strongest": null, "kinetic_energy_and_motion": "Gd 94%"}, {"frequency_cm-1": 112, "symmetry": "B2g", "area_percent_of_strongest": null, "kinetic_energy_and_motion": "Gd 99%"}, {"frequency_cm-1": 143, "symmetry": "B3g", "area_percent_of_strongest": null, "kinetic_energy_and_motion": "Gd 99%"}, {"frequency_cm-1": 145, "symmetry": "Ag", "area_percent_of_strongest": null, "kinetic_energy_and_motion": "Gd 91%"}, {"frequency_cm-1": 148, "symmetry": "B2g", "area_percent_of_strongest": null, "kinetic_energy_and_motion": "Gd 100%"}, {"frequency_cm-1": 175, "symmetry": "B1g", "area_percent_of_strongest": null, "kinetic_energy_and_motion": "Gd 85%"}, {"frequency_cm-1": 213, "symmetry": "B1g", "area_percent_of_strongest": null, "kinetic_energy_and_motion": "O 90%"}, {"frequency_cm-1": 230, "symmetry": "B2g", "area_percent_of_strongest": null, "kinetic_energy_and_motion": "O 100%"}, {"frequency_cm-1": 232, "symmetry": "Ag", "area_percent_of_strongest": null, "kinetic_energy_and_motion": "O 87%"}, {"frequency_cm-1": 319, "symmetry": "Ag", "area_percent_of_strongest": null, "kinetic_energy_and_motion": "O 99%"}, {"frequency_cm-1": 367, "symmetry": "Ag", "area_percent_of_strongest": null, "kinetic_energy_and_motion": "O 99%"}, {"frequency_cm-1": 388, "symmetry": "B3g", "area_percent_of_strongest": null, "kinetic_energy_and_motion": "O 99%"}, {"frequency_cm-1": 395, "symmetry": "B1g", "area_percent_of_strongest": null, "kinetic_energy_and_motion": "O 97%"}, {"frequency_cm-1": 410, "symmetry": "B2g", "area_percent_of_strongest": null, "kinetic_energy_and_motion": "O 99%"}, {"frequency_cm-1": 469, "symmetry": "B1g", "area_percent_of_strongest": null, "kinetic_energy_and_motion": "O 100%; stretches Al–O"}, {"frequency_cm-1": 470, "symmetry": "B3g", "area_percent_of_strongest": null, "kinetic_energy_and_motion": "O 100%; stretches Al–O"}, {"frequency_cm-1": 475, "symmetry": "Ag", "area_percent_of_strongest": null, "kinetic_energy_and_motion": "O 100%; stretches Al–O"}, {"frequency_cm-1": 508, "symmetry": "B2g", "area_percent_of_strongest": null, "kinetic_energy_and_motion": "O 100%"}, {"frequency_cm-1": 516, "symmetry": "B3g", "area_percent_of_strongest": null, "kinetic_energy_and_motion": "O 100%"}, {"frequency_cm-1": 530, "symmetry": "Ag", "area_percent_of_strongest": null, "kinetic_energy_and_motion": "O 100%"}, {"frequency_cm-1": 576, "symmetry": "B2g", "area_percent_of_strongest": null, "kinetic_energy_and_motion": "O 100%"}, {"frequency_cm-1": 664, "symmetry": "B1g", "area_percent_of_strongest": null, "kinetic_energy_and_motion": "O 98%; stretches Al–O"}, {"frequency_cm-1": 715, "symmetry": "B2g", "area_percent_of_strongest": null, "kinetic_energy_and_motion": "O 100%; stretches Al–O"}, {"frequency_cm-1": 746, "symmetry": "B3g", "area_percent_of_strongest": null, "kinetic_energy_and_motion": "O 100%; stretches Al–O"}], "optical_modes_by_where_symmetry_allows_them": {"Raman": "7Ag + 5B1g + 7B2g + 5B3g", "infrared": "9B1u + 7B2u + 9B3u", "neither Raman nor infrared": "8Au"}, "mean_electronic_permittivity_in_PBEsol": null}, "ground_state": {"method": "r²SCAN", "program": "dft", "energy_above_hull_meV_per_atom": 0, "magnetic_order": "antiferromagnetic"}, "notes_on_the_results": {"notes": ["By the unsettled areas, the line of largest area, at 319 cm⁻¹ and of symmetry Ag, has an efficiency of 146 × 10⁻⁹ per cm and steradian, and 36% of the area of all the lines. Together, they have 408 in the same unit.", "A separate calculation of its harmonic spectrum, by frozen waves, found no imaginary mode at its own wavevectors."]}, "run_times": {"this_property": ["r²SCAN finite-difference Γ-point phonons with their ground state (20 atoms, 54 k-points, spin-polarised): 8.0 min on 16 vCPUs (AMD EPYC).", "PBEsol single point, 2 runs (20 atoms, spin-polarised): 21 s (54 k-points) and 46 s (200 k-points) on 4 vCPUs (AMD EPYC).", "PBEsol DFPT Raman tensors and χ⁽²⁾ with their ground state (20 atoms, 3×3×3 k-mesh, 144-point k-mesh for the field's response in a reduced basis, spin-polarised): 12 min on 16 vCPUs (AMD EPYC).", "PBEsol single point with band energies, 3 runs (20 atoms, 200 k-points, spin-polarised): from 14 s (bands at 22 k-points) to 30 s (bands at 81 k-points) on 16 vCPUs (AMD EPYC), summing to 61 s.", "Together these used 5.6 vCPU-hours."]}}